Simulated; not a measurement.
{"formula": "AgNO3", "space_group": "R3c", "property": "surface energy and band edges", "of": {"face": "(1 0 -1 4)", "terminations": ["O, with Ag at 0.50 Å beneath it as cut", "O, with O at 0.44 Å and N at 0.63 Å beneath it as cut"]}, "method": {"name": "r²SCAN on a slab", "program": "dft"}, "notes": ["The cut breaks 9.6 Ag–O (2.41 to 2.55 Å) bonds per nm², for the two new faces together.", "The slab's two sides differ, so its energy and stress are their means, and any pair of numbers is in the order of the terminations.", "The slab is bare and stoichiometric. A learned potential (PET-OMat) chose its cut.", "The remaining notes are on the crystal's structure and ground state.", "r²SCAN puts Cu's and Ag's filled d levels too high, so such a compound's gap is typically 0.8 to 1.5 eV too narrow, and can close."], "caution": "Some of these results are doubtful; see the notes after them.", "values": {"mean_surface_energy_J_per_m2": null, "ionisation_energy_eV": null, "electron_affinity_eV": null}, "structure": {"cell": {"a": 5.155, "c": 16.388}, "sites": [["Ag", "6a", 0, 0, 0], ["N", "6a", 0, 0, 0.2246], ["O", "18b", 0.1263, 0.3981, 0.3907]], "relaxed_in": "r²SCAN", "starting_structure": "a calculated one from the Materials Project", "slab": {"atoms": 60, "thickness_A": 18.1, "surface_cell": {"a": 5.16, "b": 8.08, "gamma": 90.0}}}, "ground_state": {"method": "r²SCAN", "program": "dft", "energy_above_hull_meV_per_atom": 0, "magnetic_order": "none"}, "notes_on_the_results": {"notes": ["As cut, the slab has an electric field inside, from a polar cut or from charge that passes between its sides, and it wasn't relaxed. Another termination of this face needn't have one. Such a field tilts a slab's levels, and makes its energy depend on its thickness. So its figures are unreliable, and none is given as a value."], "on_the_method": {"known_error": "None applies, since it gives no value."}}, "run_times": {"this_property": ["The learned potential PET-OMat, first guess at the structure, which DFT may not use (10 atoms): 11 s on 4 vCPUs (Intel Xeon).", "The learned potential PET-OMat, screening and relaxations of candidate slabs, 6 runs (at most 128 atoms): from 95 s (1 face) to 11 min (13 faces) on 16 vCPUs, summing to 26 min.", "r²SCAN single point, 19 runs: from 14 s (50 atoms, 4 k-points, cell with vacuum) to 18 min (180 atoms, 30 k-points, cell with vacuum) on 16 vCPUs (AMD EPYC), summing to 56 min.", "r²SCAN single point, 7 runs: from 10 s (10 atoms, 96 k-points) to 32 s (20 atoms, 72 k-points) on 4 vCPUs (AMD EPYC), summing to 1.9 min.", "r²SCAN relaxation in a fixed cell, 2 runs (6 k-points, cell with vacuum): 54 s (50 atoms, 9 steps) and 77 s (70 atoms, 11 steps) on 16 vCPUs (AMD EPYC).", "r²SCAN single point with band energies (70 atoms, 12 k-points, bands at 20 k-points, cell with vacuum): 82 s on 16 vCPUs (AMD EPYC).", "r²SCAN single point with band energies, 2 runs (10 atoms, bands at 1 k-point): 6 s (108 k-points) and 6 s (4×4×4 k-mesh) on 4 vCPUs (AMD EPYC).", "HSE06 single point with band energies (10 atoms, 108 k-points, bands at 1 k-point): 25 s on 16 vCPUs (AMD EPYC).", "HSE06 single point (50 atoms, 4 k-points, cell with vacuum): 17 min on 16 vCPUs (AMD EPYC).", "Together these used 28 vCPU-hours.", "These runs were for 8 cuts of its faces together."]}}